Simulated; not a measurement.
{"formula": "RaGaSiH", "space_group": "P3m1", "property": "refractive index and optical absorption", "method": {"name": "r²SCAN by independent particles, moved to HSE06's gap, without excitons, local fields, phonons or spin–orbit coupling", "program": "dft", "known_error": "In our tests on 54 crystals with direct gaps over 1.2 eV, it missed the refractive index measured below the gap by 3% on average, while Abbe numbers were about a quarter too high, and absorption near the edge was often only half the measured."}, "notes": ["The onsets share the error of HSE06's gap. In our tests on 150 semiconductors to which it gave 1 to 4 eV, HSE06 missed the measured gap by 0.3 eV on average, and was up to about 1 eV too narrow in ionic ones.", "The remaining notes are on the crystal's structure and ground state.", "Nearly all the compounds of Ra from which the hull is built are copies of like elements' compounds, so a missing competing phase is likelier than usual."], "caution": "Some of these results are doubtful; see the notes after them.", "values": {"refractive_index_at_long_wavelengths": 3.59, "electronic_permittivity": 12.9, "refractive_index_at_589_nm": 4.17, "refractive_index_at_589_nm_by_polarisation": {"across c": 4.38, "along c": 3.69}, "birefringence_at_long_wavelengths": 0.547, "birefringence_at_589_nm": 0.692, "abbe_number": null, "onset_of_direct_absorption_at_1_per_μm_eV": 1.43, "onset_above_band_gap_eV": 0.35, "onset_of_direct_absorption_at_10_per_μm_eV": 1.54, "direct_absorption_at_589_nm_per_μm": 23, "efficiency_of_an_ideal_solar_cell_0.5_μm_thick_by_direct_absorption_percent": 22.5}, "structure": {"cell": {"a": 4.323, "c": 5.468}, "sites": [["Ra", "1a", 0, 0, 0], ["Ga", "1b", "1/3", "2/3", 0.4623], ["Si", "1c", "2/3", "1/3", 0.5436], ["H", "1b", "1/3", "2/3", 0.1472]], "relaxed_in": "r²SCAN", "starting_structure": "a calculated one, made by putting other elements into a structure from the Materials Project or the Crystallography Open Database, with its cell estimated from like compounds, by learned potentials and a fit to DFT's volumes"}, "ground_state": {"method": "r²SCAN", "program": "dft", "energy_above_hull_meV_per_atom": 16, "magnetic_order": "none"}, "notes_on_the_results": {"notes": ["Every transition is moved up by 0.30 eV, which makes the least direct gap 1.42 eV, as in HSE06. The band gap in HSE06 is 1.08 eV, and without phonons nothing is absorbed between the two.", "The transition across r²SCAN's least direct gap, at A, is allowed: its Kane energy 2|p|²/m is 11.40 eV, as a mean over polarisations (17 across c and 0.00 along c). That is summed over the 2 transitions within about 0.03 eV of the lowest.", "The polarisations' onsets lie close together: their spread, from where one reaches 1 per μm to where all do, is 0.05 eV.", "Up to 8 eV, the mean ε₂, smoothed by 0.1 eV, has a peak of 20 at 2.9 eV.", "Light of 589 nm lies above the direct gap, so the index there is the real part of a complex one, which we haven't tested and which can change fast with the wavelength. The mean index rises by 0.4795 from 656 to 486 nm, for an Abbe number of 6.6, which doesn't count, since the crystal absorbs at or near those wavelengths.", "Sunlight (AM1.5G) offers 44.7 mA/cm² above the band gap of 1.08 eV, of which a film 500 nm thick on a mirror, with no reflection at its front, absorbs 31.5 by direct transitions. With only the radiative loss of a perfect absorber with that gap, a film's efficiency would be 22.5%. With so indirect a gap a real film also absorbs with a phonon's help, as silicon does, and could be far more efficient.", "The remaining notes are on the crystal's structure and ground state.", "At its size, the gap in r²SCAN is typically 20 to 40% too narrow, by our tests, and can be under half the real one."]}, "run_times": {"this_property": ["HSE06 single point with band energies (4 atoms, 240 k-points, bands at 4 k-points): 41 s on 16 vCPUs (Intel Xeon).", "r²SCAN single point with independent-particle optics, 2 runs (4 atoms, 448 k-points): 12 s (1 k-point for the optics, 12 empty bands) and 4.2 min (23 empty bands, k·p interpolation between the k-points) on 4 vCPUs (Intel Xeon).", "Together these used 29 vCPU-minutes."]}}